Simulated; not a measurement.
{"formula": "Ba6Ga2O", "space_group": "P2_1/c", "property": "surface energy and work function", "of": {"face": "(0 1 0)", "termination": "Ba, with Ba at 0.20 Å and Ga at 1.21 Å beneath it as cut"}, "method": {"name": "r²SCAN on a slab", "program": "dft", "known_error": "In our r²SCAN tests on four faces of Fe and Ni, work functions were 0.25 to 1.0 eV too low, and Fe's mean surface energy matched measurement; other magnets' are untested."}, "notes": ["The slab was started in the crystal's magnetic order, and no other was tried at the face.", "The surface stress is rough: in our test on one face of a metal, it went from 0.8 to 1.9 N/m with the mesh and the thickness.", "The cut breaks 7.0 Ba–Ga (3.49 to 3.62 Å) and 2.3 Ba–O (2.78 Å) bonds per nm², for the two new faces together.", "The slab is bare and stoichiometric. A learned potential (PET-OMat) chose its cut and starting positions, from which r²SCAN relaxed it. A reconstruction may have been missed, and no other thickness was tried.", "The remaining notes are on the crystal's structure and ground state.", "r²SCAN can give a metal moments that are too large, or that the real one lacks, and can choose the wrong order."], "caution": "Some of these results are doubtful; see the notes after them.", "structure": {"cell": {"a": 7.72, "b": 8.075, "c": 13.543, "beta": 124.61}, "sites": [["Ba", "4e", 0.1327, 0.0209, 0.2356], ["Ba", "4e", 0.2392, 0.7153, 0.0518], ["Ba", "4e", 0.3389, 0.1908, 0.054], ["Ga", "4e", 0.2729, 0.0652, 0.7483], ["O", "2a", 0, 0, 0]], "relaxed_in": "r²SCAN", "starting_structure": "a calculated one from the Alexandria database", "slab": {"atoms": 36, "thickness_A": 16.1, "surface_cell": {"a": 7.72, "b": 11.15, "gamma": 90.1}}}, "values": {"surface_energy_J_per_m2": 0.35, "work_function_eV": 2.11, "tensile_surface_stress_averaged_over_directions_N_per_m": 0.5, "outer_atoms_move_out_from_slab_middle_A": {"Ba": -0.25}}, "ground_state": {"method": "r²SCAN", "program": "dft", "energy_above_hull_meV_per_atom": 17, "magnetic_order": "ferromagnetic", "kind_of_order_is_decided_in_this_method": false}, "notes_on_the_results": {"notes": ["Relaxing moves Ga atoms by up to 1.1 Å, so the values are of a face that has rearranged, and may no longer end as it was cut.", "The atoms of so soft a crystal can stay where the learned potential left them, with forces under the limit, so the outer atoms' moves are unsure.", "The remaining notes are on the crystal's structure and ground state.", "The magnetic order is undecided, since a rougher run with opposed spins, which are slight within the atomic spheres, ended near or below parallel spins and wasn't followed up."]}, "run_times": {"this_property": ["The learned potential PET-OMat, first guess at the structure, which DFT may not use (18 atoms): 10 s on 4 vCPUs (AMD EPYC).", "The learned potential PET-OMat, screening and relaxations of candidate slabs, 3 runs (at most 96 atoms): from 62 s (1 face) to 3.9 min (13 faces) on 16 vCPUs, summing to 6.3 min.", "r²SCAN relaxation in a fixed cell, 3 runs (36 atoms, spin-polarised, cell with vacuum, 6 steps): from 4.8 min (15 k-points) to 5.8 min (20 k-points) on 16 vCPUs (AMD EPYC), summing to 16 min.", "r²SCAN single point, 6 runs (spin-polarised): from 2.8 min (18 atoms, 315 k-points) to 6.4 min (36 atoms, 28 k-points, cell with vacuum) on 16 vCPUs (AMD EPYC), summing to 27 min.", "Together these used 13 vCPU-hours.", "These runs were for 3 cuts of its faces together."]}}